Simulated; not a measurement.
{"formula": "BaSmFe2O5", "space_group": "P4/mmm", "property": "orbital make-up of the electronic states", "method": {"name": "r²SCAN+U (U = 2.5 eV on Fe), with Löwdin's projections of the states", "program": "our DFT code", "known_error": "In our tests on eleven compounds of Cr to Ni, VASP's U, which acts on other orbitals than our DFT code's, gave the d states 1 to 9 points more of the valence edge, in one made the lowest empty state another band's, and moved the d states' centre up by up to 0.4 eV and the anion's p down by up to 0.6 in the five where those were compared, while another choice of orbitals often changes a share by 10 to 60% of itself."}, "notes": ["Our DFT code projects the states on free atoms' orbitals, made orthogonal by Löwdin's method, and our own script averages over energy, so counts and shares are approximate.", "A shell's centre is the mean energy of the middle 80% of its filled states, over all its element's atoms, and its marks are the means around their 10% and 90% points. Its count includes its share of the bonds, so a formally empty shell has one too.", "What a shell has below the lowest energy that is counted, as in the 2s bands of N, O and F, is left out, so its count can be short.", "Energies are from the valence-band top, and states are counted down to −12 eV, or −17 for Ba 5p. A shell may have gaps between its marks, so its centre is a mean and needn't be a level. Weight in a distant band can pull a mark far out, and the centre too.", "The U lowers the filled states of the shell that it acts on and raises the empty ones, so these figures depend on its size.", "The shares of the highest filled and the lowest empty state are means over any states that are degenerate with them. Those within 0.3 eV can differ, since a flatter band nearby can outweigh that state.", "The rest of the states lies in shells that aren't named, such as most elements' outer s, or in no orbital, as between the atoms. Most metals' empty p shells aren't projected on, so their neighbours' counts and shares take in part of that weight.", "The empty d shell of Ba is projected on for the shares, and not for the counts.", "The d shells of Ba and Sm are wide enough to take in part of the neighbours' states, so their weight in the filled states can be too high.", "These states are calculated without spin–orbit coupling, which would split Ba 5p.", "The remaining notes are on the crystal's structure and ground state.", "Sm is calculated as trivalent, with its 4f electrons held in the core, so their moment and levels are left out. Its PAW file is pslibrary's, regenerated with an added f projector that was set by agreement with VASP.", "Sm's empty 4f level may really lie below the conduction band, and narrow the gap.", "In our tests on oxides, the gap in r²SCAN with a U missed measured ones by 0.5 eV on average, and was about as often too wide as too narrow.", "r²SCAN+U can choose the wrong magnetic order, or give one to a crystal that really has none."], "caution": "The crystal's structure or ground state is in some doubt; see the notes after the results.", "values": {"filled_shells": {"Ba 5p": {"electrons_per_atom": 5.9, "centre_eV": -12.78, "lower_mark_eV": -13.0, "upper_mark_eV": -11.8}, "Sm 5d": {"electrons_per_atom": 1.3, "centre_eV": -4.62, "lower_mark_eV": -6.9, "upper_mark_eV": -2.1}, "Fe 3d": {"electrons_per_atom": 5.9, "centre_eV": -6.08, "lower_mark_eV": -7.6, "upper_mark_eV": -2.2}, "O 2p": {"electrons_per_atom": 5.1, "centre_eV": -4.05, "lower_mark_eV": -6.7, "upper_mark_eV": -2.5}}, "shares_within_0.3_eV_of_the_valence_band_top_percent": {"Fe 3d": 52, "O 2p": 29, "Sm 5d": 7, "the rest": 11}, "shares_within_0.3_eV_of_the_conduction_band_bottom_percent": {"Fe 3d": 74, "O 2p": 20, "Sm 5d": 1, "the rest": 5}, "shares_of_the_highest_filled_state_percent": {"Fe 3d": 51, "O 2p": 33, "Sm 5d": 7, "the rest": 8}, "shares_of_the_lowest_empty_state_percent": {"Fe 3d": 76, "O 2p": 17, "the rest": 6}}, "structure": {"cell": {"a": 3.957, "c": 7.528}, "sites": [["Ba", "1a", 0, 0, 0], ["Sm", "1b", 0, 0, 0.5], ["Fe", "2h", 0.5, 0.5, 0.268], ["O", "1c", 0.5, 0.5, 0], ["O", "4i", 0, 0.5, 0.3057]], "relaxed_in": "r²SCAN+U (U = 2.5 eV on Fe)", "starting_structure": "a calculated one from the Open Quantum Materials Database"}, "ground_state": {"method": "r²SCAN+U", "program": "our DFT code", "energy_above_hull_meV_per_atom": 24, "magnetic_order_without_4f_moments": "antiferromagnetic"}, "notes_on_the_results": {"notes": ["The highest energy at which Ba 5p holds most of the states is −12.44 eV, and the next band begins 4.35 eV above that.", "The remaining notes are on the crystal's structure and ground state.", "The crystal's relaxation began in space group Pmmm with 9 atoms in the primitive cell, and ended within 0.03 Å of the higher symmetry of space group P4/mmm.", "Another structure of this formula, one built by analogy with a form of BaDyFe₂O₅, in space group Pmma, lies 16 meV per atom below the crystal.", "The lowest calculated mixture of competing phases rests on the fitted energy of Fe, with which that metal's compounds are usually off by 0.1 eV for each of its atoms, and seldom by over 0.3. Alloys and other metal-rich compounds of Fe are left out in r²SCAN+U, and one of them might lower the mixture."]}, "run_times": {"this_property": ["Our DFT code, r²SCAN+U single point with density of states, 2 runs (18 atoms, 6×6×6 k-mesh, 11×11×11 k-mesh for the density of states, spin-polarised): 58 to 60 s each on 16 vCPUs (AMD EPYC).", "Of these, the runs added for the analysis of the shells (methods run: r²SCAN+U) used 16 vCPU-minutes.", "Of these, the runs added for the analysis of the band edges (methods run: r²SCAN+U) used 15 vCPU-minutes.", "A calculation may also rest on runs that weren't added for it."]}}